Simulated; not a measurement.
{"material": "Ti₅Sn₃ on Ge(001)", "family": "metallic compounds on silicon and germanium", "design": {"semiconductor": "Ge", "face": "(001)", "contact": "Ti5Sn3"}, "name": "Ti₅Sn₃ on Ge(001)", "semiconductor": "Ge", "semiconductor_face": "(001)", "contact": "Ti5Sn3", "contact_structure": "relaxed from COD 1541129", "contact_space_group": "P6_3/mcm", "spin": "none, so any magnetic order is left out", "terminating_element": null, "segregated_element": null, "method": "Periodic cells of alternating semiconductor and contact, each with two interfaces and its own orientation of the contact, which takes the strain. The learned potential PET-MAD chose each cell's endings and arrangement. Our DFT code then relaxed all but the semiconductor's middle in r²SCAN (PAW, 480 eV). A barrier joins r²SCAN's Fermi level to the bulk's HSE06 band edges through the electrostatic potential in that middle, with spin–orbit coupling in the valence edge. It and the interface energy are means of the cell's two interfaces. The interface energy is against the bulk semiconductor and the strained contact, whose strain energy is the learned potential's, at the chemical potentials given, which are in the middle of any range that is left free, and against the pure element for any added atoms. That with no reservoir has each cell at the potentials that favour it least, of those that the two crystals allow. A relaxation has settled once its forces are under 0.12 eV/Å and the next step promises under 0.03 eV, or once they are under 0.35 eV/Å and two steps have gained under 0.03 eV.", "check_against_measurements": {"summary": "This method failed its comparison with measurements on such contacts. Against published barriers of 12 compound contacts on Si and Ge, half of them sputtered nitrides and most with one reading, it was 0.30 eV off (root mean square). The difference between two contacts was 0.36 eV off, which is worse than the 0.26 eV of predicting none, and had the right sign in only 7 of 18 pairs that differ by 0.2 eV or more. Three of the nitrides, including the worst miss, had an amorphous layer at the interface, which the calculation lacks, but it fails without them too. SiGe and interface energies are unchecked. So these values are this method's, and aren't known to be a real contact's.", "properties": {}}, "known_limit": "In the comparison with measurements, six of the seven contacts on Ge whose electron barriers were calculated under 0.35 eV measure 0.49 to 0.60 eV. So a low calculated electron barrier on Ge, or a high one for holes, is probably not a real contact's.", "notes": ["every interface is clean and at 0 K; the search lets the outer 3 to 4 Å of each crystal mix, which for a reactive metal can take up most or all of the contact, as that may be only 11 Å thick", "the search is short and can miss the lowest arrangement, and the barriers have no image lowering or band bending", "the k-mesh is shifted to leave out the zone's centre, so states at a band's very edge aren't sampled; a negative barrier means that the Fermi level lies in the band, and its size is rough", "VASP supplied the band edges' small steps from the k-mesh to the true extrema, and the spin–orbit shift"], "caution": "Some of these results are doubtful; see the notes after them.", "electron_barrier_eV": 0.52, "hole_barrier_eV": 0.13, "hse06_band_gap_eV": 0.65, "interface_energy_J_per_m2": 0.23, "interface_energy_with_no_reservoir_J_per_m2": 0.24, "values_are": "means over the cells", "cells_without_a_result": 0, "barrier_standard_error_eV": 0.23, "barrier_standard_error_is": "from the difference between a cell's two interfaces", "chemical_potentials_against_the_elements_eV": {"Ge": 0.0, "Ti": -0.36, "Sn": -0.59}, "cells": [{"contact_face": "(10-10)", "contact_strains_percent": [5.9, 4.6], "area_angstrom2": 96.6, "formula": "Ge94Sn28Ti47", "electron_barrier_eV": 0.52, "hole_barrier_eV": 0.13, "interface_energy_J_per_m2": 0.23, "rough_electron_barriers_at_the_semiconductors_upper_and_lower_faces_from_the_field_in_its_middle_eV": [0.75, 0.29], "depth_of_the_deepest_atom_whose_bonding_differs_from_the_bulks_angstrom": 4.2, "k_mesh": [6, 2, 1], "largest_force_eV_per_angstrom": 0.097, "relaxation_settled": true, "thickest_mixed_layer_angstrom": 1.9, "contact_atoms": 75, "contact_atoms_over_3.6_angstrom_from_the_semiconductors": 47, "structure_from_the_learned_potential": {"lattice_angstrom": [[4.013, 4.013, 0.0], [-12.04, 12.04, 0.0], [2.149, -2.982, 37.176]], "species": ["Sn", "Sn", "Sn", "Sn", "Ti", "Ti", "Ti", "Ti", "Ti", "Ti", "Ti", "Ti", "Sn", "Sn", "Sn", "Ti", "Ti", "Ti", "Sn", "Ti", "Ge", "Ge", "Ge", "Ge", "Ge", "Ti", "Ge", "Ge", "Ge", "Ge", "Ge", "Ge", "Ge", "Ge", "Ge", "Ge", "Ge", "Ge", "Ge", "Ge", "Ge", "Ge", "Ge", "Ge", "Ge", "Ge", "Ge", "Ge", "Ge", "Ge", "Ge", "Ge", "Ge", "Ge", "Ge", "Ge", "Ge", "Ge", "Ge", "Ge", "Ge", "Ge", "Ge", "Ge", "Ge", "Ge", "Ge", "Ge", "Ge", "Ge", "Ge", "Ge", "Ge", "Ge", "Ge", "Ge", "Ge", "Ge", "Ge", "Ge", "Ge", "Ge", "Ge", "Ge", "Ge", "Ge", "Ge", "Ge", "Ge", "Ge", "Ge", "Ge", "Ge", "Ge", "Ge", "Ge", "Ge", "Ge", "Ge", "Ge", "Ge", "Ge", "Ge", "Ge", "Ge", "Ge", "Ge", "Ge", "Ge", "Ge", "Ge", "Ti", "Ti", "Ge", "Ge", "Ti", "Ge", "Ti", "Ge", "Sn", "Ti", "Sn", "Sn", "Sn", "Ti", "Ti", "Ti", "Ti", "Ti", "Ti", "Ti", "Ti", "Ti", "Sn", "Sn", "Sn", "Sn", "Sn", "Sn", "Sn", "Sn", "Ti", "Ti", "Ti", "Ti", "Ti", "Ti", "Ti", "Ti", "Sn", "Sn", "Ti", "Ti", "Ti", "Ti", "Sn", "Sn", "Ti", "Ti", "Ti", "Ti", "Ti", "Ti", "Ti", "Ti", "Sn", "Sn", "Sn", "Sn"], "cartesian_positions_angstrom": [[-3.183, 9.026, -15.08], [2.808, 3.014, -14.999], [-7.628, 9.48, -15.003], [-1.688, 3.461, -14.908], [-8.432, 12.265, -14.76], [-6.426, 14.279, -14.702], [-2.475, 6.274, -14.514], [-0.451, 8.321, -14.47], [-5.058, 10.947, -14.183], [0.255, 1.548, -14.073], [-5.707, 7.527, -14.021], [0.88, 4.854, -13.953], [-6.677, 12.503, -12.518], [-10.109, 11.965, -12.456], [-0.723, 6.572, -12.34], [-2.848, 8.831, -12.382], [-8.794, 14.605, -12.258], [-7.954, 9.846, -12.198], [-3.997, 5.964, -12.098], [-1.904, 3.676, -12.106], [-5.316, 9.325, -12.053], [2.672, 5.073, -11.912], [-3.494, 11.351, -11.978], [0.587, 3.09, -11.836], [-6.162, 14.077, -10.272], [-8.256, 12.115, -10.24], [-5.943, 5.963, -10.17], [2.147, 2.264, -9.946], [-6.534, 9.939, -9.966], [1.43, 6.059, -9.822], [-1.136, 5.982, -9.82], [-1.918, 8.02, -8.613], [-6.016, 12.03, -8.648], [-6.03, 7.935, -8.629], [-10.167, 12.128, -8.561], [-1.936, 4.034, -8.521], [1.986, 4.119, -8.407], [-3.988, 7.997, -7.202], [-8.041, 12.031, -7.155], [-3.982, 4.104, -7.111], [-4.014, 11.968, -7.161], [3.988, 4.053, -7.044], [0.003, 3.998, -7.019], [-8.035, 9.998, -5.727], [-8.023, 14.033, -5.695], [-4.008, 6.066, -5.674], [-4.022, 9.98, -5.71], [0.007, 2.019, -5.623], [0.001, 6.07, -5.689], [-2.007, 10.033, -4.257], [-6.02, 10.033, -4.257], [2.007, 6.02, -4.257], [-2.007, 6.02, -4.257], [-6.02, 14.047, -4.257], [2.007, 2.007, -4.257], [-6.02, 8.027, -2.838], [-6.02, 12.04, -2.838], [-2.007, 4.013, -2.838], [-2.007, 8.027, -2.838], [-10.033, 12.04, -2.838], [2.007, 4.013, -2.838], [0.0, 8.027, -1.419], [-4.013, 8.027, -1.419], [4.013, 4.013, -1.419], [0.0, 4.013, -1.419], [-4.013, 12.04, -1.419], [-8.027, 12.04, -1.419], [-4.013, 6.02, 0.0], [-4.013, 10.033, 0.0], [0.0, 2.007, 0.0], [0.0, 6.02, 0.0], [-8.027, 10.033, 0.0], [-8.027, 14.047, 0.0], [2.007, 6.02, 1.419], [-2.007, 6.02, 1.419], [-6.02, 14.047, 1.419], [2.007, 2.007, 1.419], [-2.007, 10.033, 1.419], [-6.02, 10.033, 1.419], [-2.007, 4.013, 2.838], [-2.007, 8.027, 2.838], [-10.033, 12.04, 2.838], [2.007, 4.013, 2.838], [-6.02, 8.027, 2.838], [-6.02, 12.04, 2.838], [4.013, 4.013, 4.257], [0.0, 4.013, 4.257], [-4.013, 12.04, 4.257], [-8.027, 12.04, 4.257], [0.0, 8.027, 4.257], [-4.013, 8.027, 4.257], [0.129, 2.038, 5.657], [-0.097, 6.022, 5.703], [-8.047, 10.021, 5.711], [-8.008, 14.027, 5.724], [-4.083, 6.003, 5.688], [-3.989, 10.04, 5.663], [2.071, 5.97, 6.911], [-6.001, 9.906, 7.078], [-6.035, 14.019, 7.2], [2.088, 2.162, 7.216], [-2.07, 9.72, 7.192], [-2.167, 6.286, 7.239], [-2.162, 3.989, 8.171], [-5.255, 7.884, 8.347], [2.406, 4.208, 8.639], [-10.616, 12.396, 8.731], [-5.83, 11.689, 8.765], [-0.258, 7.161, 9.169], [-3.426, 10.994, 9.199], [-0.064, 4.567, 9.304], [-2.823, 8.119, 9.345], [-9.484, 10.214, 9.676], [-9.267, 12.355, 11.036], [-3.192, 6.17, 11.031], [0.092, 0.639, 11.027], [-7.495, 14.177, 11.101], [-5.685, 6.934, 11.174], [-1.101, 8.431, 11.227], [-1.9, 2.878, 11.297], [-6.727, 11.71, 11.281], [1.312, 3.492, 11.402], [-4.617, 9.628, 11.35], [-7.822, 8.92, 11.41], [-0.705, 5.796, 11.499], [-9.626, 10.555, 13.011], [-2.969, 7.972, 13.065], [-9.067, 13.957, 13.124], [-3.427, 4.566, 13.165], [1.689, 5.261, 13.643], [-0.334, 3.276, 13.718], [-4.264, 11.279, 13.666], [-6.248, 9.271, 13.694], [-11.586, 12.491, 13.953], [-5.478, 6.485, 13.99], [-7.074, 12.048, 14.027], [-1.025, 6.071, 14.19], [-4.082, 9.112, 15.482], [1.9, 3.062, 15.517], [-2.465, 3.417, 15.574], [-8.507, 9.471, 15.457], [-3.294, 6.298, 15.843], [-9.35, 12.283, 15.771], [-1.279, 8.329, 15.861], [-7.324, 14.296, 15.795], [-6.607, 7.635, 16.469], [-0.595, 1.54, 16.505], [0.082, 4.883, 16.606], [-5.986, 10.952, 16.518], [-5.007, 6.033, 18.112], [-11.021, 11.983, 18.109], [-3.616, 8.65, 18.067], [2.299, 2.674, 18.171], [-2.948, 3.959, 18.156], [-8.977, 9.906, 18.07], [-1.553, 6.572, 18.112], [-7.66, 12.602, 18.105], [-5.995, 10.961, 19.679], [0.078, 4.916, 19.677], [-6.626, 7.668, 19.693], [-0.57, 1.558, 19.746], [-1.259, 8.302, 20.369], [-7.344, 14.325, 20.421], [-3.279, 6.292, 20.378], [-9.357, 12.313, 20.443], [-4.076, 9.128, 20.652], [1.9, 3.096, 20.831], [-8.534, 9.494, 20.688], [-2.446, 3.429, 20.744]]}, "structure_relaxed_in_r2scan": {"lattice_angstrom": [[4.013, 4.013, 0.0], [-12.04, 12.04, 0.0], [2.14, -2.979, 37.1]], "species": ["Sn", "Sn", "Sn", "Sn", "Ti", "Ti", "Ti", "Ti", "Ti", "Ti", "Ti", "Ti", "Sn", "Sn", "Sn", "Ti", "Ti", "Ti", "Sn", "Ti", "Ge", "Ge", "Ge", "Ge", "Ge", "Ti", "Ge", "Ge", "Ge", "Ge", "Ge", "Ge", "Ge", "Ge", "Ge", "Ge", "Ge", "Ge", "Ge", "Ge", "Ge", "Ge", "Ge", "Ge", "Ge", "Ge", "Ge", "Ge", "Ge", "Ge", "Ge", "Ge", "Ge", "Ge", "Ge", "Ge", "Ge", "Ge", "Ge", "Ge", "Ge", "Ge", "Ge", "Ge", "Ge", "Ge", "Ge", "Ge", "Ge", "Ge", "Ge", "Ge", "Ge", "Ge", "Ge", "Ge", "Ge", "Ge", "Ge", "Ge", "Ge", "Ge", "Ge", "Ge", "Ge", "Ge", "Ge", "Ge", "Ge", "Ge", "Ge", "Ge", "Ge", "Ge", "Ge", "Ge", "Ge", "Ge", "Ge", "Ge", "Ge", "Ge", "Ge", "Ge", "Ge", "Ge", "Ge", "Ge", "Ge", "Ge", "Ge", "Ti", "Ti", "Ge", "Ge", "Ti", "Ge", "Ti", "Ge", "Sn", "Ti", "Sn", "Sn", "Sn", "Ti", "Ti", "Ti", "Ti", "Ti", "Ti", "Ti", "Ti", "Ti", "Sn", "Sn", "Sn", "Sn", "Sn", "Sn", "Sn", "Sn", "Ti", "Ti", "Ti", "Ti", "Ti", "Ti", "Ti", "Ti", "Sn", "Sn", "Ti", "Ti", "Ti", "Ti", "Sn", "Sn", "Ti", "Ti", "Ti", "Ti", "Ti", "Ti", "Ti", "Ti", "Sn", "Sn", "Sn", "Sn"], "cartesian_positions_angstrom": [[-3.161, 8.988, -15.033], [2.819, 3.004, -14.945], [-7.638, 9.487, -14.972], [-1.719, 3.477, -14.907], [-8.43, 12.262, -14.708], [-6.411, 14.271, -14.65], [-2.477, 6.246, -14.447], [-0.457, 8.298, -14.395], [-5.009, 10.919, -14.174], [0.203, 1.593, -14.018], [-5.742, 7.529, -13.985], [0.87, 4.805, -13.93], [-6.646, 12.47, -12.52], [-10.123, 11.987, -12.458], [-0.713, 6.532, -12.298], [-2.845, 8.822, -12.319], [-8.737, 14.571, -12.169], [-8.013, 9.872, -12.134], [-4.021, 5.97, -12.102], [-1.857, 3.686, -12.118], [-5.341, 9.313, -12.006], [2.624, 5.054, -11.835], [-3.483, 11.36, -11.916], [0.617, 3.103, -11.758], [-6.183, 14.111, -10.281], [-8.228, 12.138, -10.204], [-5.917, 6.0, -10.132], [2.148, 2.197, -9.894], [-6.562, 9.973, -9.946], [1.45, 6.002, -9.752], [-1.088, 5.985, -9.766], [-1.929, 8.032, -8.59], [-5.998, 12.079, -8.625], [-6.005, 7.986, -8.602], [-10.2, 12.069, -8.533], [-1.945, 4.015, -8.525], [1.965, 4.052, -8.352], [-3.98, 8.008, -7.173], [-8.053, 12.038, -7.171], [-3.987, 4.104, -7.105], [-3.992, 11.988, -7.143], [3.968, 4.029, -7.005], [-0.028, 3.992, -6.996], [-8.031, 10.015, -5.729], [-8.028, 14.012, -5.681], [-4.006, 6.062, -5.668], [-4.023, 9.996, -5.703], [0.004, 2.009, -5.61], [-0.002, 6.068, -5.686], [-2.007, 10.033, -4.257], [-6.02, 10.033, -4.257], [2.007, 6.02, -4.257], [-2.007, 6.02, -4.257], [-6.02, 14.047, -4.257], [2.007, 2.007, -4.257], [-6.02, 8.027, -2.838], [-6.02, 12.04, -2.838], [-2.007, 4.013, -2.838], [-2.007, 8.027, -2.838], [-10.033, 12.04, -2.838], [2.007, 4.013, -2.838], [0.0, 8.027, -1.419], [-4.013, 8.027, -1.419], [4.013, 4.013, -1.419], [0.0, 4.013, -1.419], [-4.013, 12.04, -1.419], [-8.027, 12.04, -1.419], [-4.013, 6.02, 0.0], [-4.013, 10.033, 0.0], [0.0, 2.007, 0.0], [0.0, 6.02, 0.0], [-8.027, 10.033, 0.0], [-8.027, 14.047, 0.0], [2.007, 6.02, 1.419], [-2.007, 6.02, 1.419], [-6.02, 14.047, 1.419], [2.007, 2.007, 1.419], [-2.007, 10.033, 1.419], [-6.02, 10.033, 1.419], [-2.007, 4.013, 2.838], [-2.007, 8.027, 2.838], [-10.033, 12.04, 2.838], [2.007, 4.013, 2.838], [-6.02, 8.027, 2.838], [-6.02, 12.04, 2.838], [4.013, 4.013, 4.257], [0.0, 4.013, 4.257], [-4.013, 12.04, 4.257], [-8.027, 12.04, 4.257], [0.0, 8.027, 4.257], [-4.013, 8.027, 4.257], [0.126, 2.036, 5.65], [-0.109, 6.019, 5.704], [-8.038, 10.022, 5.696], [-8.012, 14.027, 5.726], [-4.069, 6.017, 5.682], [-3.988, 10.042, 5.645], [2.068, 5.98, 6.901], [-5.999, 9.945, 7.062], [-6.01, 13.998, 7.161], [2.071, 2.188, 7.22], [-2.061, 9.667, 7.155], [-2.164, 6.306, 7.236], [-2.142, 4.004, 8.169], [-5.21, 7.981, 8.385], [2.391, 4.244, 8.647], [-10.614, 12.435, 8.767], [-5.743, 11.628, 8.819], [-0.213, 7.112, 9.182], [-3.321, 10.887, 9.103], [-0.066, 4.552, 9.336], [-2.75, 8.109, 9.284], [-9.509, 10.199, 9.618], [-9.274, 12.346, 11.016], [-3.172, 6.172, 11.012], [0.034, 0.684, 10.996], [-7.504, 14.186, 11.064], [-5.69, 6.91, 11.192], [-1.062, 8.408, 11.192], [-1.912, 2.863, 11.348], [-6.726, 11.672, 11.253], [1.295, 3.464, 11.431], [-4.596, 9.607, 11.331], [-7.839, 8.927, 11.359], [-0.674, 5.759, 11.563], [-9.654, 10.579, 13.009], [-2.923, 7.952, 13.063], [-9.041, 13.935, 13.104], [-3.421, 4.567, 13.152], [1.667, 5.259, 13.637], [-0.343, 3.266, 13.735], [-4.257, 11.296, 13.584], [-6.255, 9.273, 13.623], [-11.592, 12.487, 13.944], [-5.47, 6.494, 13.994], [-7.058, 12.048, 14.008], [-1.04, 6.049, 14.231], [-4.072, 9.141, 15.421], [1.929, 3.049, 15.483], [-2.488, 3.438, 15.562], [-8.499, 9.474, 15.405], [-3.319, 6.328, 15.87], [-9.344, 12.273, 15.758], [-1.294, 8.332, 15.875], [-7.308, 14.283, 15.78], [-6.599, 7.69, 16.457], [-0.591, 1.568, 16.487], [0.1, 4.832, 16.62], [-5.958, 10.96, 16.5], [-5.05, 6.037, 18.118], [-11.023, 11.962, 18.096], [-3.637, 8.618, 18.018], [2.284, 2.66, 18.156], [-2.968, 3.963, 18.161], [-8.954, 9.881, 18.044], [-1.548, 6.551, 18.113], [-7.661, 12.596, 18.085], [-5.993, 10.952, 19.67], [0.084, 4.852, 19.647], [-6.667, 7.719, 19.679], [-0.604, 1.598, 19.675], [-1.268, 8.289, 20.36], [-7.355, 14.312, 20.415], [-3.285, 6.28, 20.371], [-9.353, 12.313, 20.426], [-4.077, 9.117, 20.621], [1.89, 3.082, 20.828], [-8.567, 9.512, 20.694], [-2.467, 3.416, 20.756]]}}], "notes_on_the_results": {"notes": ["at hole barriers under 0.02 eV the Fermi level is inside r²SCAN's own valence band, whose holes may hold the barrier up", "in its cell the two crystals have mixed, so the interface isn't abrupt: the barrier there is that of the mixed layer found, and not of the contact's own crystal and face, and the interface energy includes the heat of that reaction, as far as this thin cell and short search let it go"]}, "run_times": ["structure search with the learned potential PET-MAD (169 atoms): 860 s on 16 vCPUs (AMD EPYC).", "r²SCAN relaxation in our DFT code (169 atoms): 464 s on 16 vCPUs (AMD EPYC).", "r²SCAN single point in our DFT code (169 atoms): 406 s on 60 vCPUs (AMD EPYC)."]}